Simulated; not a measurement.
{"formula": "AsS", "space_group": "Pbcn", "property": "point defect", "of": {"defect": "Br on S's site", "site": ["S", "8d", 0.1339, 0.1153, 0.4487]}, "method": {"name": "HSE06 supercell at one k-point, with the atoms held where r²SCAN+rVV10 left them after a search in PBEsol, and corrected for its size", "program": "VASP 6.6.1, with our DFT code for the band gap and the permittivities, and pydefect 0.10.1 for the correction"}, "notes": ["Charges from +1 to −1 were calculated, in a supercell of 128 atoms whose images lie 12.8 Å apart. There, at one mean-value k-point, away from Γ, VASP relaxed 13 defect structures with PBEsol, and then, with r²SCAN+rVV10, the best at each charge that the defect held. A relaxation stops, often at its first step in the second functional, once it is predicted to gain under 4 meV more in the first or 8 meV in the second, and that gain is counted. One that runs out of steps may have up to 50 meV left. The size correction (after Kumagai and Oba) uses a static permittivity of 8.9 to 16.7 by axis. Of three sites it is on the one that is lowest at a charge of +1, by 0.05 and 0.13 eV in PBEsol. Its other charges were started only there, and on another site its levels may differ. Of the four sites that S has, only three were calculated.", "Only the nearest neighbours are listed, so longer bonds may be left out."], "caution": "The crystal's structure or ground state is in some doubt; see the notes after the results.", "structure": {"cell": {"a": 7.481, "b": 10.343, "c": 18.463}, "sites": [["As", "8d", 0.1215, 0.1419, 0.202], ["As", "8d", 0.1283, 0.3723, 0.7936], ["As", "8d", 0.13, 0.0904, 0.9069], ["As", "8d", 0.1363, 0.393, 0.0338], ["S", "8d", 0.1124, 0.3903, 0.5431], ["S", "8d", 0.1161, 0.0672, 0.666], ["S", "8d", 0.1339, 0.1153, 0.4487], ["S", "8d", 0.1354, 0.4175, 0.3257]], "relaxed_in": "r²SCAN+rVV10", "starting_structure": "a calculated one from the Open Quantum Materials Database"}, "values": {"host_band_gap_eV": 1.21, "stable_charges": [1, 0], "transition_levels": [{"charges": "+1/0", "above_valence_band_eV": 1.05, "below_conduction_band_eV": 0.15}]}, "ground_state": {"method": "r²SCAN+rVV10", "program": "our DFT code", "energy_above_hull_meV_per_atom": 24, "magnetic_order": "none"}, "notes_on_the_results": {"notes": ["VASP then ran HSE06 on three of the defect's structures and on the perfect cell, with the atoms held. Those are the states that were stable in r²SCAN or might become so, and the hybrid hasn't tested any other charge. The valence-band top is the perfect cell's highest level, moved by r²SCAN's step from its k-point to the true top, and the gap of 1.2 eV is HSE06's by our DFT code.", "As the Fermi level rises through the gap, the defect's charge goes from +1 to 0. (+1/0) lies 1.05 eV above the valence-band top and 0.15 eV below the conduction-band bottom. No negative state was found to be stable in the gap (though the crossing (0/−1) lies only 0.06 eV inside the conduction band).", "Counting from the valence-band top, the study from r²SCAN+rVV10's energies, in the same gap, has (+1/0) at 0.92 eV; (0/−1) at 1.20 eV.", "At a charge of +1, it has 1 As at 2.48 Å, where S had 2 As at 2.26 to 2.33 Å (of which 1 As is now 3.10 Å away), and one As atom has moved 0.7 Å away from the defect's site. At a charge of 0, with one unpaired electron and 58% of the atoms' spin on one As, it has 3 As at 2.63 to 3.19 Å and 1 S at 3.16 Å, where S had 3 As at 2.26 to 3.33 Å and 1 S at 3.34 Å, and lies 0.3 Å off the site.", "The remaining notes are on the crystal's structure and ground state.", "The crystal lies 24 meV per atom above another structure of this formula, a measured one (COD 4102905) in space group P2_1/c, made of separate As₄S₄ molecules.", "At its size, the gap in r²SCAN+rVV10 is typically 20 to 40% too narrow, by our tests, and can be under half the real one."], "on_the_method": {"known_error": "Twenty donors' levels were 0.13 eV from measured ones on average, but the eight deeper than 0.1 eV were 0.3 off and the worst 1.2."}}, "run_times": {"this_property": ["Our DFT code, r²SCAN single point, 2 runs (64 atoms): 16 s (8 k-points) and 33 s (30 k-points) on 16 vCPUs (AMD EPYC).", "Our DFT code, r²SCAN single point with band energies, 5 runs (64 atoms): from 25 s (24 k-points, bands at 4 k-points) to 57 s (24 k-points, bands at 36 k-points) on 16 vCPUs (AMD EPYC), summing to 2.8 min.", "Our DFT code, HSE06 single point with band energies (64 atoms, 4 k-points, bands at 1 k-point): 9.2 min on 32 vCPUs (AMD EPYC).", "Our DFT code, r²SCAN DFPT Γ-point phonons, permittivity and Born charges with their ground state (64 atoms, 30 k-points, further k-points of its own for the field's response): 17 min on 16 vCPUs (AMD EPYC).", "pydefect, finite-size charge corrections, 14 runs: 2 to 4 s each on 4 vCPUs (AMD EPYC), summing to 41 s.", "Its runs, timed or not, include those on the perfect crystal, and the semilocal search for the defect's structures."]}}